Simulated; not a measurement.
{"formula": "ScRhAl2", "space_group": "Cmcm", "property": "Bader charges", "method": {"name": "r²SCAN, with Bader's analysis of the density", "program": "our DFT code", "known_error": "In our tests on over 100 crystals, our DFT code's and VASP's mean charges of an element differed by 0.01 e in the median, and by about 0.3 e at most, in perchlorates, where our DFT code's match a calculation with all the electrons."}, "notes": ["A Bader charge is not an oxidation state: in a salt it's usually smaller, and in an alloy it also counts how the atoms share the space.", "Our own script averages the atoms' charges, and gives any maximum of the density on a bond between two like atoms of a non-metal or metalloid to those atoms.", "Electrons between the atoms, as in an electride, count as an atom's unless the density has a maximum there."], "structure": {"cell": {"a": 4.134, "b": 9.485, "c": 6.938}, "sites": [["Sc", "4c", 0, 0.0686, 0.25], ["Rh", "4c", 0, 0.7899, 0.25], ["Al", "8f", 0, 0.3544, 0.0528]], "relaxed_in": "r²SCAN", "starting_structure": "a calculated one from the Alexandria database"}, "values": {"mean_charges_e": {"Sc": 1.58, "Rh": -3.7, "Al": 1.06}, "mean_basin_volumes_Å3": {"Sc": 11.6, "Rh": 32.5, "Al": 11.9}}, "ground_state": {"method": "r²SCAN", "program": "our DFT code", "energy_above_hull_meV_per_atom": 52, "magnetic_order": "none"}, "run_times": {"this_property": ["Our DFT code, r²SCAN single point with Bader charges (8 atoms, 800 k-points): 49 s on 4 vCPUs (Intel Xeon)."]}}